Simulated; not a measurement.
{"material": "amorphous SiO₂/largely crystalline HfO₂ with an oxide layer of 50% Mg and 50% Th", "family": "dipole layers between amorphous silica and largely crystalline hafnia", "design": {"dopant": "Th", "codopant": "Mg", "share": 50}, "added_cations_1e14_per_cm2": {"Mg": 3.63, "Th": 3.63}, "method": "Learned potentials made this structure. NEP89 quenched the two films, and PET-MAD relaxed them, and then, with every mass set to 25 u, melted the middle of the stack at 5000 K, held it at 3200 K for 4.5 ps, cooled it to 1400 K in 9 ps and then to 100 K, and relaxed it. r²SCAN at 500 eV (PAW, Γ point, dipole correction) then relaxed it for up to 12 steps, towards 0.12 eV/Å. Atoms tagged 0 stayed where the potentials put them, and those tagged 2 moved as one body. The undoped stacks' and crystalline oxides' values were calculated beforehand in the DFT code, with the same PAW files. A threshold shift is the vacuum step of a blank, which is the same stack with a layer of HfO₂, less this stack's.", "check_against_measurements": "This method missed its check: for six elements, differences between mean shifts were 0.32 V off, where 0.25 was allowed and predicting no change gives 0.44. That supports a large change's direction, and not its size. The other quantities are unchecked. No measured shift was compared for Th.", "limits": "There is no silicon channel, gate metal or fixed charge, and the layer was put at the interface by hand. The potentials have no explicit long-range electrostatics. PET-MAD's energies favour large dipoles more than r²SCAN's do, so it probably exaggerates differences between layers. The slab's free faces can set its gap. The melt's height is fixed by an assumed volume for each oxide, which the added thickness mostly repeats.", "note": "This is one small glass. Its step scatters from glass to glass by 0.6 to 1.2 V, depending on the layer, so only the mean of many is a prediction. A state's shares are as the DFT code divides it among the atoms, and another division would give other shares.", "zero_of_the_shifts": "The blank only adds HfO₂ to HfO₂, which should shift nothing, yet its vacuum step lies 0.26 ± 0.05 V from that of the stack with no layer, for an unknown cause. So the zero of these shifts is unsure by about that much, and those from the blank were mostly more negative than the measured ones.", "threshold_shift_of_all_cells_V": {"mean": -0.279, "standard_error": 0.066, "cells": 128, "mean_from_the_stack_with_no_layer": -0.014}, "r2SCAN": {"vacuum_step_hafnia_less_silica_eV": -1.153, "slab_gap_eV": 4.387, "highest_filled_state_shares": {"O": 0.94, "Si": 0.02, "Hf": 0.02, "Mg": 0.01, "Th": 0.01}, "lowest_empty_state_shares": {"O": 0.4, "Si": 0.0, "Hf": 0.59, "Mg": 0.0, "Th": 0.0}, "threshold_shift_V": -0.431, "largest_force_left_eV_per_angstrom": 0.097, "dopants": {"Mg": {"effective_coordination_number": 4.16, "oxygen_bond_angstrom": 2.016, "share_of_its_oxygens_on_Si": 0.75, "share_of_its_oxygens_on_Hf": 0.69}, "Th": {"effective_coordination_number": 5.73, "oxygen_bond_angstrom": 2.353, "share_of_its_oxygens_on_Si": 0.57, "share_of_its_oxygens_on_Hf": 0.61}}, "Si_O_Si_bridges": 36, "oxygens_on_one_Si": 24, "O_O_bonds": 0}, "structure_from_the_learned_potentials": {"cell_angstrom": [10.5, 10.5, 29.0], "elements": "O O Si O O O O Si O O O Si O O O Si O Si Si O O O O O O O Si O Si Si O O O Si O O Si O Si O Si O O O O Si O O Si O Si O O O O Si O O Si O O Si Si O O Si Si O Si Si O O O Hf O Hf O Hf Hf Hf Hf Hf O O O O O Hf O O O O O O O Hf O Hf O Hf O Hf O O Hf O Hf O Hf O O O Hf O O O O Hf O O O O O Hf O Hf Hf O O O Hf O Hf O O O O Hf O Hf O O O O Mg Th Th O O Th Mg Th O Mg O O Mg O O O O O O O", "tags": "01110110011110011111010011011001010100000110011000001100011110110000110111122212122222121112121122212221112212111122212212121121121111112222212111111111111111111111", "positions_angstrom": [[8.967, 6.445, 8.33], [0.633, 0.373, 13.086], [2.034, 8.7, 16.261], [5.088, 6.652, 9.976], [9.405, 0.626, 8.216], [0.922, 7.549, 15.943], [9.306, 5.182, 10.546], [9.169, 3.607, 6.461], [5.308, 5.463, 5.502], [4.214, 0.814, 16.286], [10.191, 7.437, 11.857], [8.878, 6.508, 11.465], [4.891, 8.058, 12.244], [7.286, 8.563, 8.093], [1.901, 3.538, 7.743], [1.412, 3.495, 12.04], [7.293, 0.554, 9.733], [2.041, 4.358, 9.116], [8.842, 0.123, 9.625], [2.605, 9.796, 9.859], [4.008, 9.13, 7.582], [3.628, 4.709, 9.304], [6.119, 5.39, 7.934], [0.86, 5.498, 9.003], [5.502, 10.463, 11.411], [8.68, 1.199, 13.487], [3.455, 10.267, 8.578], [3.639, 8.423, 15.974], [4.719, 9.659, 12.537], [6.698, 5.622, 6.383], [3.082, 10.198, 5.42], [9.671, 0.614, 10.951], [2.336, 0.606, 7.754], [9.925, 1.259, 12.457], [7.866, 4.524, 6.036], [2.726, 2.783, 12.693], [9.377, 0.523, 6.589], [7.292, 7.122, 6.027], [1.704, 3.716, 6.14], [3.676, 7.601, 5.287], [1.979, 0.696, 6.159], [2.693, 7.394, 10.819], [8.364, 6.292, 12.976], [3.804, 6.419, 7.467], [4.608, 0.813, 9.1], [2.542, 5.947, 13.281], [5.682, 2.532, 10.753], [8.884, 2.026, 6.136], [8.414, 7.812, 9.004], [9.402, 3.874, 8.046], [4.685, 5.792, 8.658], [0.396, 0.261, 6.011], [1.676, 3.51, 10.439], [3.019, 5.648, 14.748], [2.661, 4.949, 5.577], [9.754, 5.168, 8.951], [0.123, 4.007, 5.778], [0.001, 2.77, 12.311], [5.59, 3.556, 15.055], [1.322, 4.979, 12.733], [7.858, 7.305, 10.464], [7.172, 8.71, 6.459], [9.444, 5.592, 16.859], [3.87, 5.645, 12.251], [8.358, 9.813, 6.09], [4.127, 9.036, 5.966], [3.829, 6.07, 5.884], [2.122, 2.226, 5.583], [4.158, 6.976, 11.263], [5.777, 1.05, 10.222], [5.762, 9.239, 5.793], [9.379, 9.039, 9.512], [9.176, 6.942, 17.77], [4.186, 2.497, 17.646], [9.206, 2.137, 16.845], [3.881, 9.204, 22.179], [0.38, 5.323, 23.658], [2.128, 1.368, 23.282], [5.538, 9.6, 15.956], [7.377, 3.96, 22.189], [5.783, 5.327, 19.609], [2.13, 6.62, 23.286], [9.119, 5.37, 21.707], [7.381, 7.768, 23.713], [9.117, 0.12, 21.695], [0.379, 7.766, 23.709], [3.875, 9.339, 20.09], [0.379, 3.957, 22.184], [1.85, 9.083, 17.867], [9.066, 9.514, 17.841], [4.106, 3.423, 15.774], [5.632, 8.09, 21.898], [5.9, 1.729, 18.509], [2.128, 5.369, 21.703], [7.391, 4.152, 20.015], [7.309, 8.058, 18.292], [7.377, 2.515, 23.711], [7.379, 9.206, 22.179], [9.126, 2.844, 21.895], [9.201, 5.501, 19.646], [9.128, 8.09, 21.895], [0.378, 9.205, 22.18], [7.374, 0.073, 23.653], [7.302, 0.052, 15.656], [10.312, 7.146, 14.071], [9.4, 8.76, 14.401], [9.125, 1.369, 23.281], [5.627, 2.843, 21.897], [2.119, 10.306, 19.496], [5.63, 5.372, 21.705], [2.826, 6.237, 18.095], [8.385, 1.82, 19.272], [7.483, 2.853, 17.841], [5.953, 5.131, 14.974], [3.88, 0.07, 23.652], [2.131, 2.84, 21.892], [0.379, 2.513, 23.704], [9.248, 0.149, 19.53], [5.626, 0.12, 21.693], [3.88, 7.765, 23.709], [3.93, 4.517, 20.122], [2.129, 8.09, 21.895], [7.369, 9.536, 19.952], [5.631, 6.619, 23.291], [5.371, 10.164, 13.941], [0.554, 2.775, 17.605], [5.627, 1.366, 23.282], [8.334, 4.711, 17.706], [1.226, 2.076, 15.886], [0.371, 0.072, 23.651], [5.419, 0.086, 19.574], [3.58, 1.128, 19.093], [2.023, 5.108, 19.471], [2.429, 3.421, 18.176], [0.448, 6.514, 19.645], [0.598, 1.106, 18.833], [7.376, 5.323, 23.669], [9.128, 6.62, 23.291], [3.876, 2.512, 23.711], [3.879, 3.957, 22.186], [2.126, 0.118, 21.699], [0.242, 3.99, 19.928], [3.879, 5.322, 23.661], [0.348, 9.342, 20.077], [7.315, 6.469, 14.651], [1.38, 9.052, 11.459], [2.75, 1.209, 14.519], [5.83, 9.504, 17.951], [7.578, 6.758, 19.818], [4.292, 6.115, 16.511], [4.568, 3.396, 12.026], [9.539, 0.145, 15.592], [6.496, 7.767, 16.017], [0.242, 8.03, 18.409], [1.787, 7.409, 13.328], [5.607, 6.869, 18.343], [6.802, 1.28, 14.119], [5.487, 2.752, 13.643], [3.151, 10.039, 12.703], [6.707, 2.704, 15.874], [1.529, 10.01, 15.45], [9.15, 5.911, 15.325], [5.473, 4.171, 17.915], [0.288, 4.798, 17.212]]}, "structure_after_r2SCAN": {"cell_angstrom": [10.5, 10.5, 29.0], "elements": "O O Si O O O O Si O O O Si O O O Si O Si Si O O O O O O O Si O Si Si O O O Si O O Si O Si O Si O O O O Si O O Si O Si O O O O Si O O Si O O Si Si O O Si Si O Si Si O O O Hf O Hf O Hf Hf Hf Hf Hf O O O O O Hf O O O O O O O Hf O Hf O Hf O Hf O O Hf O Hf O Hf O O O Hf O O O O Hf O O O O O Hf O Hf Hf O O O Hf O Hf O O O O Hf O Hf O O O O Mg Th Th O O Th Mg Th O Mg O O Mg O O O O O O O", "tags": "01110110011110011111010011011001010100000110011000001100011110110000110111122212122222121112121122212221112212111122212212121121121111112222212111111111111111111111", "positions_angstrom": [[8.967, 6.445, 8.33], [0.706, 0.126, 13.011], [2.183, 8.143, 16.034], [5.155, 6.591, 9.97], [9.405, 0.626, 8.216], [1.023, 6.995, 15.836], [9.243, 5.057, 10.491], [9.169, 3.607, 6.461], [5.308, 5.463, 5.502], [4.302, 0.226, 16.227], [10.26, 7.178, 11.799], [8.876, 6.375, 11.414], [4.944, 7.794, 12.255], [7.286, 8.563, 8.093], [1.901, 3.538, 7.743], [1.426, 3.287, 12.019], [7.312, 0.448, 9.709], [2.03, 4.341, 9.127], [8.867, 0.069, 9.609], [2.606, 9.722, 9.832], [4.008, 9.13, 7.582], [3.614, 4.711, 9.291], [6.119, 5.39, 7.934], [0.86, 5.498, 9.003], [5.518, 10.215, 11.302], [8.768, 0.864, 13.506], [3.455, 10.267, 8.578], [3.777, 7.811, 15.769], [4.795, 9.399, 12.462], [6.698, 5.622, 6.383], [3.082, 10.198, 5.42], [9.686, 0.519, 10.936], [2.336, 0.606, 7.754], [9.979, 1.046, 12.467], [7.866, 4.524, 6.036], [2.73, 2.545, 12.639], [9.377, 0.523, 6.589], [7.292, 7.122, 6.027], [1.704, 3.716, 6.14], [3.676, 7.601, 5.287], [1.979, 0.696, 6.159], [2.746, 7.238, 10.765], [8.382, 6.009, 12.889], [3.804, 6.419, 7.467], [4.608, 0.813, 9.1], [2.619, 5.652, 13.253], [5.757, 2.372, 10.81], [8.884, 2.026, 6.136], [8.414, 7.812, 9.004], [9.402, 3.874, 8.046], [4.685, 5.792, 8.658], [0.396, 0.261, 6.011], [1.65, 3.444, 10.418], [3.115, 5.15, 14.655], [2.661, 4.949, 5.577], [9.754, 5.168, 8.951], [0.123, 4.007, 5.778], [0.02, 2.57, 12.339], [5.632, 2.957, 15.02], [1.314, 4.765, 12.736], [7.897, 7.292, 10.478], [7.172, 8.71, 6.459], [9.536, 4.903, 16.678], [3.894, 5.406, 12.168], [8.358, 9.813, 6.09], [4.127, 9.036, 5.966], [3.829, 6.07, 5.884], [2.122, 2.226, 5.583], [4.184, 6.777, 11.245], [5.804, 0.915, 10.219], [5.762, 9.239, 5.793], [9.427, 8.999, 9.466], [9.33, 6.245, 17.625], [4.309, 1.836, 17.607], [9.285, 1.516, 16.796], [4.048, 8.317, 21.982], [0.546, 4.436, 23.462], [2.295, 0.481, 23.086], [5.679, 9.022, 15.817], [7.543, 3.073, 21.992], [5.959, 4.594, 19.436], [2.296, 5.733, 23.09], [9.286, 4.484, 21.511], [7.548, 6.881, 23.517], [9.283, -0.767, 21.499], [0.545, 6.879, 23.513], [4.028, 8.542, 19.891], [0.545, 3.07, 21.988], [2.049, 8.445, 17.655], [9.179, 8.814, 17.633], [4.153, 2.85, 15.748], [5.798, 7.203, 21.702], [6.005, 1.025, 18.417], [2.294, 4.482, 21.507], [7.544, 3.336, 19.791], [7.472, 7.344, 18.146], [7.543, 1.628, 23.515], [7.545, 8.319, 21.983], [9.292, 1.957, 21.699], [9.377, 4.758, 19.452], [9.294, 7.203, 21.699], [0.544, 8.318, 21.984], [7.54, -0.814, 23.457], [7.427, -0.547, 15.56], [10.408, 6.659, 13.963], [9.53, 8.277, 14.299], [9.291, 0.482, 23.085], [5.794, 1.956, 21.701], [2.275, 9.554, 19.332], [5.797, 4.485, 21.509], [2.988, 5.543, 18.014], [8.465, 0.971, 19.15], [7.58, 2.163, 17.807], [6.034, 4.516, 14.865], [4.047, -0.817, 23.456], [2.297, 1.954, 21.696], [0.546, 1.626, 23.508], [9.412, -0.659, 19.353], [5.792, -0.766, 21.497], [4.046, 6.878, 23.513], [4.11, 3.655, 19.924], [2.296, 7.204, 21.698], [7.525, 8.691, 19.787], [5.797, 5.732, 23.095], [5.468, 9.807, 13.87], [0.606, 2.101, 17.609], [5.793, 0.479, 23.086], [8.403, 4.044, 17.498], [1.242, 1.434, 15.842], [0.537, -0.814, 23.455], [5.544, -0.66, 19.415], [3.719, 0.416, 19.04], [2.206, 4.34, 19.313], [2.508, 2.687, 18.062], [0.611, 5.73, 19.504], [0.714, 0.339, 18.708], [7.542, 4.436, 23.473], [9.294, 5.734, 23.095], [4.042, 1.626, 23.515], [4.045, 3.07, 21.99], [2.292, -0.769, 21.503], [0.375, 3.17, 19.698], [4.045, 4.436, 23.464], [0.527, 8.508, 19.874], [7.405, 5.859, 14.547], [1.42, 8.857, 11.434], [2.854, 0.837, 14.466], [5.989, 8.817, 17.788], [7.743, 5.961, 19.654], [4.454, 5.576, 16.395], [4.596, 3.118, 12.085], [9.684, -0.394, 15.52], [6.566, 7.143, 15.848], [0.528, 7.206, 18.144], [1.907, 7.121, 13.309], [5.759, 6.19, 18.231], [6.903, 0.792, 14.13], [5.437, 2.172, 13.613], [3.229, 9.787, 12.634], [6.756, 2.083, 15.796], [1.709, 9.455, 15.231], [9.281, 5.309, 15.154], [5.643, 3.491, 17.773], [0.373, 4.126, 17.097]]}, "run_times": ["melt and quench of 2 cells with the learned potential PET-MAD, 64 runs (164 atoms): 2,047 to 6,307 s each on 4 vCPUs (AMD EPYC, Intel Xeon).", "r²SCAN relaxation, 128 runs (164 atoms): 174 to 1,179 s each on 16 vCPUs (AMD EPYC, Intel Xeon).", "HSE06 single point, 4 runs (164 atoms): 700 to 747 s each on 16 vCPUs (AMD EPYC)."]}